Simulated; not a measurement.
{"formula": "HgCd2Se2S", "space_group": "Cmc2_1", "property": "point defect", "of": {"defect": "Li on Cd's site"}, "method": {"name": "r²SCAN+rVV10 supercell at one k-point, searched from several starting structures in PBEsol, corrected for its size, and set against HSE06's band edges", "program": "VASP 6.6.1, with our DFT code for the band edges and the permittivity, and pydefect 0.10.1 for the correction", "known_error": "Twenty-four acceptors' levels were 0.26 eV from measured ones on average, and mostly too deep; formation energies were 0.5 eV off for Schottky and Frenkel pairs, nearly all in halides, and a like calculation of neutral oxygen vacancies was 0.8 eV off."}, "notes": ["Charges from +1 to −1 were calculated, in a supercell of 48 atoms whose images lie 10.2 Å apart. There, at one mean-value k-point, away from Γ, VASP relaxed ten defect structures with PBEsol, and then, with r²SCAN+rVV10, the best at each charge that the defect held. A relaxation stops, often at its first step in the second functional, once it is predicted to gain under 4 meV more in the first or 8 meV in the second, and that gain is counted. One that runs out of steps may have up to 50 meV left. The size correction (after Kumagai and Oba) uses a static permittivity of 11.9 to 12.7 by axis.", "Only the nearest neighbours are listed, so longer bonds may be left out.", "The remaining notes are on the crystal's structure and ground state.", "Without spin–orbit coupling, a narrow gap in r²SCAN+rVV10 of a compound of Sb, Te, Hg or Tl can be too wide as well as too narrow."], "values": {"host_band_gap_eV": 1.2, "stable_charges": [0, -1], "transition_levels": [{"charges": "0/-1", "above_valence_band_eV": 0.04, "below_conduction_band_eV": 1.16, "kind": "shallow acceptor"}], "formation_energy_with_fermi_level_at_valence_band_top_eV": {"+1": 1.46, "0": 1.02, "-1": 1.06}, "formation_energy_with_fermi_level_in_mid_gap_eV": 0.47, "growth_for_these_energies": {"favours_the_defect": "most", "chemical_potentials_from_elements_at_0_K_eV": {"Li": -2.21, "Cd": -1.45}, "in_equilibrium_with": ["the phases into which the crystal would decompose, in its place", "elemental Se", "solid CdS from the Materials Project", "solid CdSe from the Materials Project", "solid Li₂S from the Materials Project"]}}, "structure": {"cell": {"a": 12.792, "b": 7.381, "c": 6.971}, "sites": [["Hg", "4a", 0, 0.1589, 0], ["Cd", "8b", 0.162, 0.328, 0.4823], ["Se", "8b", 0.166, 0.3331, 0.8616], ["S", "4a", 0, 0.1644, 0.3664]], "relaxed_in": "r²SCAN+rVV10", "starting_structure": "a calculated one from the Alexandria database"}, "ground_state": {"method": "r²SCAN+rVV10", "program": "our DFT code", "energy_above_hull_meV_per_atom": 29, "magnetic_order": "none"}, "notes_on_the_results": {"notes": ["Aligned by the mean electrostatic potential, HSE06's valence-band top lies 0.29 eV below r²SCAN+rVV10's, and its conduction-band bottom 0.26 eV above r²SCAN+rVV10's, whose gap is 0.64 eV with the supercell's settings. These values leave out spin–orbit coupling, which narrows the ground state's gap by 0.07 eV. Unless it is said below, a deep level stays put while those edges move, so its depth changes by that edge's shift.", "The level (0/−1) is shallow: no deeper state of its hole was found by a search that began in PBEsol, and a hydrogen-like model with a calculated band mass of 0.45 free-electron masses binds it by roughly 0.04 eV. No positive state was found to be stable in the gap (though the crossing (+1/−1) lies only 0.20 eV inside the valence band).", "At a charge of −1, it has 1 S at 2.40 Å and 3 Se at 2.54 Å, where Cd had 1 S at 2.53 Å and 3 Se at 2.64 Å.", "At a charge of +1 it or the atoms near it can rearrange, but the best such structure that was found misses being stable by 0.43 eV where it comes nearest: it has 3 Se at 2.47 to 2.73 Å and 1 S at 2.74 Å, where Cd had 1 S at 2.53 Å and 3 Se at 2.64 Å, and lies 0.4 Å off the site, and one S atom has moved 1.8 Å off its site, and two S have formed a bond of 2.10 Å.", "These energies put the crystal 29 meV per atom above its competing phases of other formulas, which is within the functional's error, so it is taken as level with them, which narrows the chemical potentials' range or fixes them.", "With the Fermi level less than 0.13 eV below the conduction-band bottom its energy is below zero, so it would form until it had pushed the Fermi level back."]}, "run_times": {"this_property": ["Our DFT code, r²SCAN single point, 2 runs (12 atoms): 11 s (36 k-points) and 65 s (120 k-points) on 4 vCPUs.", "Our DFT code, r²SCAN single point with band energies (12 atoms, 72 k-points, bands at 84 k-points): 24 s on 16 vCPUs (AMD EPYC).", "Our DFT code, r²SCAN single point with band energies, 2 runs (12 atoms, bands at 4 k-points): 29 s (64 k-points) and 42 s (72 k-points) on 4 vCPUs.", "Our DFT code, HSE06 single point (12 atoms, 60 k-points): 2.4 min on 16 vCPUs (AMD EPYC).", "Our DFT code, r²SCAN DFPT Γ-point phonons, permittivity and Born charges with their ground state (12 atoms, 120 k-points, further k-points of its own for the field's response): 3.2 min on 16 vCPUs (AMD EPYC).", "pydefect, finite-size charge corrections, 9 runs: 2 s each on 4 vCPUs, summing to 18 s.", "Its runs, timed or not, include those on the perfect crystal, and any on an element, but not those behind its hull of competing phases."]}}